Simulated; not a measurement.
{"formula": "Ca2NiH4", "space_group": "C2/c", "property": "band gap", "method": {"name": "HSE06, without phonons or spin–orbit coupling, but for the values that name the coupling", "program": "dft", "known_error": "In our tests on eight compounds of Cr, Fe, Co or Ni without moments, HSE06's gap was always wider than the measured one, by 0.5 to 2.3 eV, about as much as it lay above plain r²SCAN's."}, "notes": ["HSE06's band edges were sought on its k-mesh, at points where the ground state's bands lie at or near their edges, and where its own levels pointed to a narrower gap. So a place that symmetry doesn't fix is usually taken from those bands, and is only rough.", "Coordinates of k are in the reciprocal axes of the conventional cell."], "structure": {"cell": {"a": 15.273, "b": 7.025, "c": 7.095, "beta": 111.12}, "sites": [["Ca", "4e", 0, -0.0023, 0.25], ["Ca", "4e", 0, 0.5079, 0.25], ["Ca", "8f", 0.2413, 0.0082, 0.9184], ["Ni", "8f", 0.1165, 0.2315, 0.0857], ["H", "8f", 0.008, 0.2668, 0.025], ["H", "8f", 0.1272, 0.0063, 0.0926], ["H", "8f", 0.1376, 0.2842, 0.8889], ["H", "8f", 0.1864, 0.3189, 0.2896]], "relaxed_in": "r²SCAN", "starting_structure": "a guess, made by putting other elements into another crystal's structure, and relaxing or resizing it with learned potentials"}, "values": {"band_gap_eV": 2.14, "gap_type": "indirect", "valence_top_at": "zone-boundary point k = (0.5, 0.5, −0.5)", "conduction_bottom_at": "Γ", "least_direct_gap_eV": 2.23, "least_direct_gap_at": "near k = (1, 0.11, 0)", "band_gap_with_spin_orbit_eV": 2.13}, "ground_state": {"method": "r²SCAN", "program": "dft", "energy_above_hull_meV_per_atom": 10, "band_gap_eV": 1.41, "magnetic_order": "none"}, "notes_on_the_results": {"notes": ["The gap with spin–orbit coupling is HSE06's, less the 0.01 eV that the coupling takes from the gap in r²SCAN on this structure."]}, "run_times": {"this_property": ["HSE06 single point with band energies (28 atoms, 48 k-points, bands at 8 k-points): 38 s on 16 vCPUs (AMD EPYC).", "r²SCAN+SOC single point with band energies (28 atoms, 30 k-points, with a search for the band edges over many further k-points): 18 s on 16 vCPUs (AMD EPYC).", "Together these used 15 vCPU-minutes.", "Of these, the runs added for a study of the band edges with spin–orbit coupling (methods run: r²SCAN+SOC) used 4.8 vCPU-minutes.", "A calculation may also rest on runs that weren't added for it."]}}